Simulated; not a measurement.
{"formula": "TiMnAs2", "space_group": "P-3m1", "property": "plasma frequency and Fermi velocity", "method": {"name": "r²SCAN", "program": "The DFT code and BoltzTraP2 26.3.1", "known_error": "In our tests on 28 metals, its plasma frequencies missed the measured ones by 13% in the median and were mostly too high, most of all in the magnets Fe and FeSn, at 1.7 and 2.6 times the measured."}, "notes": ["BoltzTraP2 interpolated the bands from 357 irreducible k-points. The sums over the Fermi surface are at 300 K, without spin–orbit coupling. The plasma frequency is Drude's, unscreened. All electrons are taken to have one mean free path λ, which isn't calculated. Correlations that make electrons heavier are left out.", "These are the figures of the magnetic order that is given, and can change much with that order.", "The remaining notes are on the crystal's structure and ground state.", "r²SCAN can give a metal moments that are too large, or that the real one lacks, and can choose the wrong order."], "structure": {"cell": {"a": 3.65, "c": 6.046}, "sites": [["Ti", "1a", 0, 0, 0], ["Mn", "1b", 0, 0, 0.5], ["As", "2d", "1/3", "2/3", 0.2536]], "relaxed_in": "r²SCAN", "starting_structure": "a calculated one, made by putting other elements into a structure from the Materials Project or the Crystallography Open Database and relaxing it with the learned potential PET-OMat"}, "values": {"plasma_frequency_eV": 4.28, "rms_fermi_velocity_1e5_m_per_s": 5.34, "resistivity_times_mean_free_path_1e-16_ohm_m2": 15.0, "lowest_plasma_frequency_eV": 4.23, "highest_plasma_frequency_eV": 4.37, "resistivity_times_mean_free_path_along_best_axis_1e-16_ohm_m2": 14.9, "resistivity_times_mean_free_path_along_worst_axis_1e-16_ohm_m2": 15.1, "spin_polarisation_of_current_percent": 22}, "ground_state": {"method": "r²SCAN", "program": "dft", "energy_above_hull_meV_per_atom": 0, "magnetic_order": "ferromagnetic"}, "notes_on_the_results": {"notes": ["The plasma frequency is 4.23 eV in the ab plane and 4.37 along c, with a root mean square of 4.28.", "The resistivity times λ is 15.1 × 10⁻¹⁶ Ω m² in the ab plane and 14.9 along c, with a harmonic mean of 15.0.", "The mean plasma frequency is 3.34 eV for the majority spin and 2.67 eV for the minority spin, which add in squares. In these sums the two spins have 0.21 and 0.22 states per eV and atom, with root-mean-square velocities of 5.92 and 4.69 × 10⁵ m/s. With one relaxation time, the current's spin polarisation is 22%, in favour of the majority spin."]}, "run_times": {"this_property": ["r²SCAN single point with band energies, 3 runs (4 atoms, 3,600 k-points, spin-polarised): from 17 s (bands at 147 k-points) to 33 s (bands at 320 k-points) on 16 vCPUs, summing to 71 s.", "BoltzTraP2, band interpolation and Boltzmann transport, 2 runs (4 atoms): 13 s (8 bands, 357 irreducible k-points) and 14 s (7 bands, 147 irreducible k-points) on 4 vCPUs (AMD EPYC).", "Together these used 21 vCPU-minutes."]}}